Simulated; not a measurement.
{"formula": "Lu2ZnO4", "space_group": "Fd-3m", "property": "relaxed structure and formation energy", "method": {"name": "r²SCAN", "program": "dft", "known_error": "On oxides and halides in our tests, it missed measured formation enthalpies by 0.07 eV per atom and volumes by 1% on average. Its competing phases and elements may have used any of our builds. Put on one zero, their energies agreed within 0.13 meV per atom in nine of ten, but about one magnetic run in fifty ended in another state."}, "notes": ["A learned potential took the relaxation's first steps, and DFT finished it. No distortion of lower symmetry was looked for, except any that an order of spins or orbitals brings, so the crystal may be unstable against one.", "The hull is built from a list of measured and predicted phases of these elements, in the same method. Most of those were relaxed by a learned potential and then loosely by DFT, which in a few left the potential's cell as it was.", "The formation energy is relative to hcp Lu (ferromagnetic in r²SCAN, unlike the real metal; the moments lower that metal by about 25 meV per Lu atom), hcp Zn and O₂ molecules.", "Our list of phases has no other structure of this formula, so none was compared.", "The gap in r²SCAN is typically 20 to 30% too narrow, by our tests."], "values": {"formation_energy_eV_per_atom": -3.085, "energy_above_hull_meV_per_atom": 140, "cohesive_energy_eV_per_atom": 6.16, "band_gap_eV": 2.84, "gap_is_direct": true, "least_direct_gap_eV": 2.84, "density_g_per_cm3": 8.48, "volume_Å3_per_atom": 13.41, "magnetic_order": "none", "dimensions_of_bonding": 3, "is_polar": false, "nearest_neighbours_Å": {"Zn–O": 2.06, "Lu–O": 2.22}, "neighbours": {"Lu": "6 O at 2.22 Å [LuO₆ octahedron]", "Zn": "4 O at 2.06 Å [ZnO₄ tetrahedron]", "O": "1 Zn at 2.06 Å and 3 Lu at 2.22 Å"}, "shortest_distances_of_other_pairs_Å": {"Lu–Lu": 3.21, "Lu–Zn": 3.77, "Zn–Zn": 3.94}, "lowest_mixture_of_other_formulas": [{"formula": "Lu2O3", "space_group": "Ia-3", "share_of_atoms": 0.714, "formation_energy_eV_per_atom": -3.86, "structure_is_from": "the Materials Project"}, {"formula": "ZnO", "space_group": "P6_3mc", "share_of_atoms": 0.286, "formation_energy_eV_per_atom": -1.636, "structure_is_from": "the Materials Project"}], "energy_above_that_mixture_meV_per_atom": 140}, "structure": {"origin_choice": 2, "cell": {"a": 9.089}, "sites": [["Lu", "16c", 0, 0, 0], ["Zn", "8b", 0.375, 0.375, 0.375], ["O", "32e", 0.2439, 0.2439, 0.2439]], "relaxed_in": "r²SCAN", "before_relaxation": {"source": "a guess, made by putting other elements into a structure that a learned potential had relaxed, and scaling its cell", "space_group": "Fd-3m", "origin_choice": 2, "cell": {"a": 9.114}, "sites": [["Lu", "16c", 0, 0, 0], ["Zn", "8b", 0.375, 0.375, 0.375], ["O", "32e", 0.2358, 0.2358, 0.2358]]}}, "notes_on_the_results": {"notes": ["Through its 6 O, Lu shares edges with 6 Lu, and corners with 6 Zn. Through its 4 O, Zn shares corners with 12 Lu.", "No moments survive from a start with parallel spins.", "The band gap is direct, at Γ."]}, "run_times": {"relaxation_and_ground_state": ["The learned potential PET-MAD, first guess at the structure, which DFT may not use (14 atoms): 11 s on 4 vCPUs (AMD EPYC).", "r²SCAN single point, 2 runs (14 atoms): 9 s (4×4×4 k-mesh, spin-polarised) and 10 s (6×6×6 k-mesh) on 4 vCPUs (AMD EPYC).", "r²SCAN relaxation (14 atoms, 4×4×4 k-mesh, 5 steps): 7 s on 4 vCPUs (AMD EPYC).", "r²SCAN single point with band energies, 2 runs (14 atoms, 4×4×4 k-mesh): 8 s (bands at 2 k-points) and 11 s (bands at 32 k-points) on 4 vCPUs (AMD EPYC).", "Together these used 3.7 vCPU-minutes."]}}